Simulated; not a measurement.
{"formula": "NiAs", "space_group": "P-6m2", "property": "orbital make-up of the electronic states", "method": {"name": "r²SCAN, with Löwdin's projections of the states", "program": "our DFT code", "known_error": "In our tests on 61 crystals, our DFT code and VASP agreed within 0.05 eV on a centre and 1 point on a share nine times in ten, but another choice of orbitals often changes a share by 10 to 60% of itself, and typically moves a centre by 0.1 eV, or by 0.3 for an early metal's d and 0.7 for a metal's p."}, "notes": ["Our DFT code projects the states on free atoms' orbitals, made orthogonal by Löwdin's method, and our own script averages over energy, so counts and shares are approximate.", "A shell's centre is the mean energy of the middle 80% of its filled states, over all its element's atoms, and its marks are the means around their 10% and 90% points. Its count includes its share of the bonds, so a formally empty shell has one too.", "Energies are from the Fermi level, and states are counted down to −12 eV, or −17 for As 4s and As 4p. A shell may have gaps between its marks, so its centre is a mean and needn't be a level. Weight in a distant band can pull a mark far out, and the centre too.", "Densities of states are of both spins, and are converged to about 5%, except beside narrow peaks and in dips. Those at the Fermi level are averaged over about 0.1 eV, so beside a steep edge they take in its tail.", "The rest of the states lies in shells that aren't named, such as most elements' outer s, or in no orbital, as between the atoms. Most metals' empty p shells aren't projected on, so their neighbours' counts and shares take in part of that weight."], "caution": "The crystal's structure or ground state is in some doubt; see the notes after the results.", "values": {"filled_shells": {"Ni 3d": {"electrons_per_atom": 8.8, "centre_eV": -2.38, "lower_mark_eV": -4.3, "upper_mark_eV": -1.0}, "As 4s": {"electrons_per_atom": 1.7, "centre_eV": -11.83, "lower_mark_eV": -13.8, "upper_mark_eV": -6.1}, "As 4p": {"electrons_per_atom": 3.6, "centre_eV": -4.55, "lower_mark_eV": -7.6, "upper_mark_eV": -1.4}}, "states_at_the_fermi_level_per_eV_per_atom": 0.56, "mean_states_per_eV_per_atom_in_ranges_from_the_fermi_level": {"−1.5 to 0 eV": 0.74, "−0.3 to 0 eV": 0.53, "0 to 0.3 eV": 0.59, "0 to 1.5 eV": 0.48}, "shares_at_the_fermi_level_percent": {"Ni 3d": 54, "As 4p": 33, "As 4s": 9, "the rest": 5}, "states_at_the_fermi_level_per_eV_per_atom_of_its_element": {"Ni 3d": 0.6, "As 4s": 0.1, "As 4p": 0.37}}, "structure": {"cell": {"a": 3.612, "c": 7.601}, "sites": [["Ni", "1a", 0, 0, 0], ["Ni", "2g", 0, 0, 0.3339], ["As", "1d", "1/3", "2/3", 0.5], ["As", "2i", "2/3", "1/3", 0.1733]], "relaxed_in": "r²SCAN", "starting_structure": "a calculated one from the Alexandria database"}, "ground_state": {"method": "r²SCAN", "program": "our DFT code", "energy_above_hull_meV_per_atom": 81, "magnetic_order": "none"}, "notes_on_the_results": {"notes": ["Within 1.5 eV of the Fermi level the density of states, per eV and atom and averaged over about 0.1 eV, is highest (1.21) at the lower end of that range. Within 1.5 eV of the Fermi level it is lowest (0.32) at +0.90 eV.", "The remaining notes are on the crystal's structure and ground state.", "Another structure of this formula, one from the Materials Project in space group P6_3/mmc, lies 74 meV per atom below the crystal."]}, "run_times": {"this_property": ["Our DFT code, r²SCAN single point with density of states (6 atoms, 605 k-points, 3,969-point k-mesh for the density of states): 25 s on 4 vCPUs (AMD EPYC)."]}}